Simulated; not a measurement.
{"formula": "Sr3CrSb2O9", "space_group": "P-3m1", "property": "plasma frequency and Fermi velocity", "method": {"name": "r²SCAN+U (U = 1 eV on Cr)", "program": "The DFT code and BoltzTraP2 26.3.1", "known_error": "In our tests on 28 metals, its plasma frequencies missed the measured ones by 13% in the median and were mostly too high, most of all in the magnets Fe and FeSn, at 1.7 and 2.6 times the measured."}, "notes": ["BoltzTraP2 interpolated the bands from 336 irreducible k-points. The sums over the Fermi surface are at 300 K, without spin–orbit coupling. The plasma frequency is Drude's, unscreened. All electrons are taken to have one mean free path λ, which isn't calculated. Correlations that make electrons heavier are left out.", "These figures depend on the U, and this method can leave a real Mott insulator metallic.", "These are the figures of the magnetic order that is given, and can change much with that order.", "The remaining notes are on the crystal's structure and ground state.", "r²SCAN+U can choose the wrong magnetic order, or give one to a crystal that really has none."], "caution": "The crystal's structure or ground state is in some doubt; see the notes after the results.", "values": {"plasma_frequency_eV": 1.94, "rms_fermi_velocity_1e5_m_per_s": 5.08, "resistivity_times_mean_free_path_1e-16_ohm_m2": 68.9, "lowest_plasma_frequency_eV": 1.89, "highest_plasma_frequency_eV": 1.96, "resistivity_times_mean_free_path_along_best_axis_1e-16_ohm_m2": 62.0, "resistivity_times_mean_free_path_along_worst_axis_1e-16_ohm_m2": 72.9, "spin_polarisation_of_current_percent": 11}, "structure": {"cell": {"a": 5.681, "c": 6.974}, "sites": [["Sr", "1a", 0, 0, 0], ["Sr", "2d", "1/3", "2/3", 0.3426], ["Cr", "1b", 0, 0, 0.5], ["Sb", "2d", "1/3", "2/3", 0.8247], ["O", "3e", 0.5, 0, 0], ["O", "6i", 0.1665, 0.8335, 0.6667]], "relaxed_in": "r²SCAN+U (U = 1 eV on Cr)", "starting_structure": "a calculated one from the Alexandria database"}, "ground_state": {"method": "r²SCAN+U", "program": "dft", "energy_above_hull_meV_per_atom": 93, "magnetic_order": "ferromagnetic"}, "notes_on_the_results": {"notes": ["The plasma frequency is 1.96 eV in the ab plane and 1.89 along c, with a root mean square of 1.94.", "The resistivity times λ is 72.9 × 10⁻¹⁶ Ω m² in the ab plane and 62.0 along c, with a harmonic mean of 68.9.", "The mean plasma frequency is 1.45 eV for the majority spin and 1.29 eV for the minority spin, which add in squares. In these sums the two spins have 0.04 and 0.03 states per eV and atom, with root-mean-square velocities of 4.84 and 5.43 × 10⁵ m/s. With one relaxation time, the current's spin polarisation is 11%, in favour of the majority spin.", "The remaining notes are on the crystal's structure and ground state.", "The ground state's Fermi level lies about 1.4 eV above a gap of about 0.6 eV, with 1 electron between them for every 15 atoms.", "The crystal comes out as a metal with its U, which suits insulators: a U favours moments, and an order of charges or orbitals that would open a gap can be missed."]}, "run_times": {"this_property": ["r²SCAN+U single point with band energies, 5 runs (15 atoms, 576 k-points, spin-polarised): from 28 s (bands at 55 k-points) to 49 s (bands at 320 k-points) on 16 vCPUs (Intel Xeon), summing to 3.2 min.", "BoltzTraP2, band interpolation and Boltzmann transport, 3 runs (15 atoms, 3 bands): from 3 s (55 irreducible k-points) to 5 s (131 irreducible k-points) on 4 vCPUs (Intel Xeon), summing to 12 s.", "Together these used 52 vCPU-minutes."]}}